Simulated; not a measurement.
{"formula": "Cu2(OH)3Cl", "space_group": "P2_1/m", "property": "orbital make-up of the electronic states", "method": {"name": "r²SCAN+U+rVV10 (U = 3 eV on Cu), with Löwdin's projections of the states", "program": "our DFT code", "known_error": "In our tests on eleven compounds of Cr to Ni, VASP's U, which acts on other orbitals than our DFT code's, gave the d states 1 to 9 points more of the valence edge, in one made the lowest empty state another band's, and moved the d states' centre up by up to 0.4 eV and the anion's p down by up to 0.6 in the five where those were compared, while another choice of orbitals often changes a share by 10 to 60% of itself."}, "notes": ["Our DFT code projects the states on free atoms' orbitals, made orthogonal by Löwdin's method, and our own script averages over energy, so counts and shares are approximate.", "A shell's centre is the mean energy of the middle 80% of its filled states, over all its element's atoms, and its marks are the means around their 10% and 90% points. Its count includes its share of the bonds, so a formally empty shell has one too.", "What a shell has below the lowest energy that is counted, as in the 2s bands of N, O and F, is left out, so its count can be short.", "Energies are from the valence-band top, and states are counted down to −12 eV. A shell may have gaps between its marks, so its centre is a mean and needn't be a level. Weight in a distant band can pull a mark far out, and the centre too.", "The U lowers the filled states of the shell that it acts on and raises the empty ones, so these figures depend on its size.", "The shares of the highest filled and the lowest empty state are means over any states that are degenerate with them. Those within 0.3 eV can differ, since a flatter band nearby can outweigh that state.", "The rest of the states lies in shells that aren't named, such as most elements' outer s, or in no orbital, as between the atoms. Most metals' empty p shells aren't projected on, so their neighbours' counts and shares take in part of that weight.", "The remaining notes are on the crystal's structure and ground state.", "A real form can lie above another if it is made at high pressure or temperature. DFT can also misrank two forms, as r²SCAN puts rutile above anatase, and hcp Co above bcc.", "In our tests on ten oxides and oxychlorides of divalent Cu, the gap in r²SCAN with a U missed measured ones by 0.4 eV on average, and was from 1.0 too narrow to 0.4 too wide.", "r²SCAN+U+rVV10 can choose the wrong magnetic order, or give one to a crystal that really has none."], "caution": "The crystal's structure or ground state is in some doubt; see the notes after the results.", "values": {"filled_shells": {"Cu 3d": {"electrons_per_atom": 9.2, "centre_eV": -3.48, "lower_mark_eV": -5.8, "upper_mark_eV": -1.6}, "O 2p": {"electrons_per_atom": 5.1, "centre_eV": -4.16, "lower_mark_eV": -7.4, "upper_mark_eV": -1.1}, "H 1s": {"electrons_per_atom": 0.3, "centre_eV": -6.49, "lower_mark_eV": -7.9, "upper_mark_eV": -2.8}, "Cl 3p": {"electrons_per_atom": 5.7, "centre_eV": -1.69, "lower_mark_eV": -3.6, "upper_mark_eV": -0.6}}, "shares_within_0.3_eV_of_the_valence_band_top_percent": {"O 2p": 57, "Cu 3d": 26, "Cl 3p": 15, "the rest": 2}, "shares_within_0.3_eV_of_the_conduction_band_bottom_percent": {"Cu 3d": 70, "O 2p": 24, "Cl 3p": 1, "the rest": 5}, "shares_of_the_highest_filled_state_percent": {"O 2p": 64, "Cu 3d": 23, "Cl 3p": 11, "the rest": 2}, "shares_of_the_lowest_empty_state_percent": {"Cu 3d": 73, "O 2p": 20, "H 1s": 1, "Cl 3p": 1, "the rest": 6}}, "structure": {"cell": {"a": 5.593, "b": 6.075, "c": 5.657, "beta": 93.17}, "sites": [["Cu", "2a", 0, 0, 0], ["Cu", "2e", 0.4996, 0.25, 0.9889], ["O", "2e", 0.1272, 0.25, 0.1731], ["O", "4f", 0.317, 0.5067, 0.854], ["H", "2e", 0.0745, 0.25, 0.3337], ["H", "4f", 0.3008, 0.5306, 0.6833], ["Cl", "2e", 0.7952, 0.25, 0.6298]], "relaxed_in": "r²SCAN+U+rVV10 (U = 3 eV on Cu)", "starting_structure": "a measured one from the Crystallography Open Database"}, "ground_state": {"method": "r²SCAN+U+rVV10", "program": "our DFT code", "energy_above_hull_meV_per_atom": 6, "magnetic_order": "antiferromagnetic"}, "notes_on_the_results": {"notes": ["The remaining notes are on the crystal's structure and ground state.", "The crystal lies 6 meV per atom above another structure of this formula, a measured one (COD 9007718) in space group Pnma.", "The electrons with a U may settle in several states, and this is the lowest that a search found in this cell."]}, "run_times": {"this_property": ["Our DFT code, r²SCAN+U+rVV10 single point with density of states (36 atoms, 48 k-points, 441-point k-mesh for the density of states, spin-polarised): 80 s on 16 vCPUs (AMD EPYC)."]}}